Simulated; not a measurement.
{"material": "ZnO with Be on 16.7% of the cation sites, stress-free", "series": ["ZnO with 8 X on cation sites, in a cell of 48 formula units, stress-free: the element X changes", "ZnO with n Be on cation sites, in a cell of 48 formula units, stress-free: the number n changes"], "method": "Plane-wave PAW DFT in our DFT code, with static nuclei, in a neutral periodic cell of 48 formula units, Zn40Be8O48. Structures were searched with the learned potential PET-MAD, which also proposed the steps, and relaxed on r²SCAN+rVV10's forces at the k-point (¼, ¼, ¼). Values in r²SCAN, PBEsol and LDA are each relaxed again in that functional, on its own lattice, and HSE06's are single points on the r²SCAN+rVV10 structures. Energies, gaps and charges are taken on four k-points that include Γ, after a search for lower electronic states, which also tries spin in the main method, and in the others if the gap is narrow. A gap is between the last filled and the first empty level there, a defect's included. The smooth cutoff is centred at 570 eV, or 510 eV in HSE06. The cell's size and c/a are free, and it keeps its hexagonal shape. The cations are in one fixed quasi-random arrangement. Coordinations are Hoppe's effective ones, with their weighted bond lengths. The dopants' and vacancies' sites aren't searched again in the reversed state, so it can differ in energy. Uniform reversal is a climbing elastic band on which the columns of atoms along c are held in step. The atoms are otherwise free. A barrier is its top over the starting state. That top wasn't tested for a second unstable direction, so a lower way may lie beside it. The polarisation is half the charge that a reversal moves along c, by Berry phases. Those phases, and the images' and the reversed state's energies, are at (¼, ¼, ¼). The steepest slope is the field along c at which the band's own path would run downhill throughout. Nothing is relaxed in a field, so it only estimates the intrinsic coercive field. Real films switch by nuclei and moving walls, at lower fields. The free path holds no atoms, and its barrier depends on the cell's size. It was searched with PET-MAD, on which its way between the saddles rests. The other methods have only the saddle that is highest in the main one.", "known_errors": ["The checks against measurements give mean differences, for r²SCAN+rVV10 unless another method is named. Our marks were set beforehand. A value's is in brackets, and changes between compositions or stresses have to be within 50% of their size, with 80% going the right way.", "The polarisation, against the remanent one of AlScN, AlBN, AlYN, AlGdN, GaScN and ZnMgO films: 7% off on 15 values (mark 10%); the changes are 37% off; 6 of 6 go the right way. This met our marks.", "The steepest slope of a uniform reversal's energy against its polarisation, in stress-free cells, against alloy films' coercive fields: 4.0 times as large on 9 values (mark 50%). This missed our marks. In clamped AlScN it's 6 times. Films switch by nuclei and moving walls.", "That slope's relative changes, against those of coercive fields: the changes are 39% off; 12 of 14 go the right way. This met our marks.", "Barriers have no measured values. Other dopants weren't checked, nor the effects of vacancies.", "VASP's r²SCAN+rVV10 differs by 1% on 6 barriers (of 228 meV per formula unit on average).", "In undoped crystals, on 24 barriers (of 409 meV per formula unit on average), the differences from the RPA are 3% for r²SCAN+rVV10, 4% for r²SCAN, 8% for PBEsol, 4% for LDA and 2% for HSE06.", "The free path is searched twice, the second time harder, and the lower sound one is kept. ", "Our DFT code warns that the Berry phases' mesh is coarse, but 2×2×4 k-points changed 7 polarisations by 0.2% at most.", "Another quasi-random arrangement of the dopants changed 12 uniform barriers by 4% on average, and 19 meV per formula unit at most."], "starting_state": {"r²SCAN+rVV10": {"a_A": 3.132, "c_A": 5.051, "c_over_a": 1.613, "mean_u": 0.3794, "least_and_most_buckling_of_a_column_A": [0.54, 0.84], "volume_per_cation_site_A3": 21.46, "by_element": {"Zn": {"coordination": 4.0, "bond_A": 1.962, "bader_charge_e": 1.28}, "Be": {"coordination": 3.9, "bond_A": 1.685, "bader_charge_e": 1.76}, "O": {"coordination": 3.6, "bond_A": 1.879, "bader_charge_e": -1.36}}}, "gap_eV": {"r²SCAN+rVV10": 1.77, "HSE06": 3.1}}, "uniform_reversal": {"by the layered hexagonal structure": {"motion": "Each buckled layer flattens, and buckles the other way.", "barrier_meV_per_formula_unit": {"r²SCAN+rVV10": 170.3, "r²SCAN": 172.9, "PBEsol": 175.1, "LDA": 185.4, "HSE06": 177.0}, "polarisation_uC_per_cm2": {"r²SCAN+rVV10": 90.6, "r²SCAN": 90.0, "PBEsol": 90.8, "LDA": 93.4}, "steepest_slope_as_a_field_there_and_back_MV_per_cm": {"r²SCAN+rVV10": [23.4, 23.6], "r²SCAN": [23.4, 23.6], "PBEsol": [23.7, 24.0], "LDA": [25.7, 25.9]}, "reversed_state's_energy_meV_per_formula_unit": {"r²SCAN+rVV10": -0.3, "r²SCAN": -0.2, "PBEsol": -0.2, "LDA": -0.2}, "r²SCAN+rVV10": {"anions'_mean_travel_against_the_cations_A": 1.218, "effective_charge_of_an_anion_over_that_travel_e": -1.99, "images": {"charge_switched_uC_per_cm2": [0.0, 5.9, 13.8, 25.8, 43.6, 66.1, 91.0, 115.2, 137.5, 155.4, 167.4, 175.3, 181.2], "energy_meV_per_formula_unit": [0.0, 8.8, 32.6, 69.2, 116.2, 155.9, 170.5, 156.3, 116.9, 69.7, 32.6, 8.7, -0.3], "largest_force_left_eV_per_A": 0.04}}, "top": {"r²SCAN+rVV10": {"a_A": 3.264, "c_A": 4.607, "c_over_a": 1.412, "mean_u": 0.5005, "least_and_most_buckling_of_a_column_A": [-0.02, 0.0], "volume_per_cation_site_A3": 21.25, "by_element": {"Zn": {"coordination": 4.0, "bond_A": 1.983, "bader_charge_e": 1.31}, "Be": {"coordination": 3.0, "bond_A": 1.617, "bader_charge_e": 1.77}, "O": {"coordination": 3.1, "bond_A": 1.852, "bader_charge_e": -1.38}}}, "gap_eV": {"r²SCAN+rVV10": 1.92, "HSE06": 3.17}}}}, "lowest_free_path_found": {"search": "PET-MAD relaxed 10 paths, towards 1 reversed state. The one that was kept, by its r²SCAN+rVV10 top, began as the route by the layered hexagonal structure, taken by single columns. It has 21 high summits in PET-MAD, of which r²SCAN+rVV10 refined 2.", "barrier_meV_per_formula_unit": {"r²SCAN+rVV10": 57.1, "r²SCAN": 52.1, "PBEsol": 51.2, "LDA": 58.2, "HSE06": 45.7}, "r²SCAN+rVV10": {"barrier_eV_per_cell": 2.74, "barrier_over_the_lowest_uniform_one": 0.34, "columns_at_the_top": {"under a fifth of the way": 8, "on their way": 1, "over four fifths of the way": 15}}, "top": {"r²SCAN+rVV10": {"a_A": 3.146, "c_A": 5.109, "c_over_a": 1.624, "mean_u": 0.5393, "least_and_most_buckling_of_a_column_A": [-0.9, 0.71], "volume_per_cation_site_A3": 21.9, "by_element": {"Zn": {"coordination": 3.9, "bond_A": 1.959, "bader_charge_e": 1.29}, "Be": {"coordination": 4.0, "bond_A": 1.679, "bader_charge_e": 1.76}, "O": {"coordination": 3.5, "bond_A": 1.875, "bader_charge_e": -1.37}}}, "gap_eV": {"r²SCAN+rVV10": 1.75, "HSE06": 3.09}}}, "changes": {"from": "ZnO, stress-free", "the barrier to uniform reversal by the layered hexagonal structure, in meV per formula unit": {"r²SCAN+rVV10": 62.7, "r²SCAN": 54.1, "PBEsol": 53.4, "LDA": 61.0, "HSE06": 45.8, "methods_agree_on_the_sign": "yes"}, "the barrier on the lowest free path found, in meV per formula unit": {"r²SCAN+rVV10": -9.8, "r²SCAN": -9.8, "PBEsol": -8.6, "LDA": -9.0, "HSE06": -10.0, "methods_agree_on_the_sign": "yes"}, "the polarisation that reverses by the layered hexagonal structure, in μC/cm²": {"r²SCAN+rVV10": 5.2, "r²SCAN": 5.1, "PBEsol": 5.2, "LDA": 5.1, "methods_agree_on_the_sign": "yes"}}, "r²SCAN+rVV10_structure_at_the_top_by_the_layered_hexagonal_structure": {"cell_A": [[9.791, 0.0, 0.0], [0.0, 11.306, 0.0], [0.0, 0.0, 9.214]], "fractional_positions": {"Zn": "0.9926 0.9978 0.9721; 0.1638 0.2542 0.9710; 0.9910 0.1758 0.2223; 0.1660 0.4283 0.2184; 0.0128 0.9973 0.4665; 0.1757 0.2521 0.4665; 0.0027 0.1656 0.7179; 0.1851 0.4286 0.7178; 0.9944 0.5020 0.9658; 0.1721 0.7437 0.9788; 0.9928 0.6631 0.2224; 0.1700 0.9078 0.2138; 0.0076 0.5000 0.4733; 0.1881 0.7450 0.4601; 0.0121 0.6731 0.7179; 0.1760 0.9042 0.7241; 0.3421 0.9964 0.9691; 0.5053 0.2449 0.9807; 0.3309 0.1592 0.2159; 0.5029 0.4293 0.2210; 0.4813 0.2563 0.4621; 0.3363 0.1695 0.7234; 0.3412 0.5008 0.9744; 0.5080 0.7579 0.9671; 0.5037 0.8999 0.2236; 0.4867 0.7425 0.4713; 0.4967 0.9082 0.7144; 0.8224 0.2458 0.9647; 0.6689 0.1726 0.2313; 0.6537 0.0017 0.4688; 0.8315 0.2557 0.4761; 0.6491 0.1746 0.7105; 0.8268 0.4187 0.7177; 0.6664 0.5004 0.9668; 0.8277 0.7606 0.9678; 0.8263 0.9109 0.2294; 0.6528 0.4978 0.4746; 0.8312 0.7474 0.4733; 0.6593 0.6608 0.7183; 0.8287 0.9226 0.7103", "Be": "0.3328 0.9945 0.4688; 0.4928 0.4253 0.7230; 0.3450 0.6616 0.2001; 0.3341 0.5027 0.4605; 0.3433 0.6586 0.7385; 0.6664 0.0009 0.9712; 0.8283 0.4268 0.2223; 0.6659 0.6580 0.2210", "O": "0.9993 0.9959 0.2213; 0.1689 0.2562 0.2298; 0.9994 0.1693 0.4586; 0.1931 0.4292 0.4686; 0.0071 0.9953 0.7177; 0.1670 0.2574 0.7081; 0.9968 0.1678 0.9821; 0.1662 0.4223 0.9688; 0.9757 0.4876 0.2240; 0.1997 0.7357 0.2199; 0.0069 0.6732 0.4491; 0.1931 0.9205 0.4711; 0.0056 0.5037 0.7154; 0.1969 0.7302 0.7195; 0.9956 0.6719 0.9917; 0.1624 0.9127 0.9672; 0.3391 0.9913 0.1977; 0.4952 0.2536 0.2270; 0.3324 0.1368 0.4720; 0.4718 0.4286 0.4497; 0.3366 0.0010 0.7407; 0.4894 0.2822 0.7158; 0.3314 0.1695 0.9678; 0.5063 0.4115 0.9940; 0.3314 0.5225 0.2031; 0.5077 0.7198 0.2195; 0.3359 0.6379 0.4711; 0.4703 0.9172 0.4646; 0.3603 0.5112 0.7352; 0.4767 0.7393 0.7193; 0.3439 0.6709 0.9688; 0.5301 0.9263 0.9733; 0.6618 0.0024 0.2428; 0.8236 0.2827 0.2184; 0.6575 0.1771 0.4728; 0.8309 0.4247 0.4899; 0.6569 0.0030 0.6975; 0.8296 0.2440 0.7229; 0.6631 0.1418 0.9697; 0.8308 0.4144 0.9505; 0.6899 0.5139 0.2249; 0.8009 0.7386 0.2186; 0.6619 0.6681 0.4912; 0.8356 0.9180 0.4699; 0.6375 0.4855 0.7163; 0.8390 0.7503 0.7231; 0.6685 0.6657 0.9486; 0.8082 0.9322 0.9701"}}, "run_times": ["one route's r²SCAN+rVV10 relaxations and elastic bands in our DFT code, with starts and steps from PET-MAD (96 atoms): 1,180 s on 8 vCPUs (Intel Xeon).", "a search for paths with PET-MAD, and its r²SCAN+rVV10 saddles in our DFT code, 2 runs (96 atoms): 1,718 to 5,408 s each on 16 vCPUs (Intel Xeon).", "r²SCAN+rVV10 single points in our DFT code, with a search for lower electronic states and Bader charges (96 atoms): 647 s on 8 vCPUs (Intel Xeon).", "the phases, bands and saddle relaxed again in r²SCAN, in our DFT code, with steps from PET-MAD (96 atoms): 1,489 s on 8 vCPUs (Intel Xeon).", "r²SCAN single points in our DFT code, with a search for lower electronic states (96 atoms): 198 s on 8 vCPUs (Intel Xeon).", "the phases, bands and saddle relaxed again in PBEsol, in our DFT code, with steps from PET-MAD (96 atoms): 491 s on 8 vCPUs (Intel Xeon).", "PBEsol single points in our DFT code, with a search for lower electronic states (96 atoms): 345 s on 8 vCPUs (Intel Xeon).", "the phases, bands and saddle relaxed again in LDA, in our DFT code, with steps from PET-MAD (96 atoms): 454 s on 8 vCPUs (Intel Xeon).", "LDA single points in our DFT code, with a search for lower electronic states (96 atoms): 88 s on 8 vCPUs (AMD EPYC 9755).", "HSE06 single points in our DFT code, with a search for lower electronic states (96 atoms): 1,299 s on 16 vCPUs (Intel Xeon).", "r²SCAN+rVV10 single points in our DFT code, with a search for lower electronic states and Berry phases (96 atoms): 354 s on 8 vCPUs (Intel Xeon).", "r²SCAN single points in our DFT code, with a search for lower electronic states and Berry phases (96 atoms): 213 s on 8 vCPUs (Intel Xeon).", "PBEsol single points in our DFT code, with a search for lower electronic states and Berry phases (96 atoms): 269 s on 8 vCPUs (Intel Xeon).", "LDA single points in our DFT code, with a search for lower electronic states and Berry phases (96 atoms): 246 s on 8 vCPUs (Intel Xeon)."]}